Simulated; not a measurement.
{"formula": "MgRhAsO6", "space_group": "P-31c", "property": "band gap", "method": {"name": "HSE06, without phonons or spin–orbit coupling", "program": "The DFT code for HSE06 without symmetry, with its own PAW data, and the DFT code for the rest", "known_error": "In our one test on a magnet of a 4d or 5d metal HSE06's gap was about 2 eV wider than the measured one, and in 44 magnetic insulators of 3d metals it missed by 0.7 eV on average."}, "notes": ["HSE06's band edges were sought on its k-mesh, at points where the ground state's bands lie at or near their edges, and where its own levels pointed to a narrower gap. So a place that symmetry doesn't fix is usually taken from those bands, and is only rough.", "An atomic sphere holds only a third to three quarters of a 4d or 5d ion's spin.", "Coordinates of k are in the reciprocal axes of the conventional cell.", "The remaining notes are on the crystal's structure and ground state.", "r²SCAN can choose the wrong magnetic order, or give one to a crystal that really has none."], "caution": "Some of these results are doubtful; see the notes after them.", "values": {"band_gap_eV": 0.73, "gap_type": "indirect", "valence_top_at": "near k = (0.33, 0.33, 0.38)", "conduction_bottom_at": "Γ", "least_direct_gap_eV": 1.07, "least_direct_gap_at": "near k = (0.28, 0.28, 0.28)", "sizes_of_the_largest_moments_within_atomic_spheres_μB": {"Rh": 0.82, "O": 0.21}}, "structure": {"cell": {"a": 4.935, "c": 8.867}, "sites": [["Mg", "2b", 0, 0, 0], ["Rh", "2c", "1/3", "2/3", 0.25], ["As", "2d", "2/3", "1/3", 0.25], ["O", "12i", 0.0179, 0.3622, 0.6362]], "relaxed_in": "r²SCAN", "starting_structure": "a calculated one from the Alexandria database"}, "ground_state": {"method": "r²SCAN", "program": "dft", "energy_above_hull_meV_per_atom": 101, "band_gap_eV": 0.17, "magnetic_order": "antiferromagnetic"}, "notes_on_the_results": {"notes": ["HSE06 was run without symmetry, from five starts, in each of which it was first converged with the atoms moved at random by about 0.03 Å in each coordinate.", "Three of them reached the state that is given.", "That state lies 5.3 meV per atom below the one that HSE06 reaches from the usual start, with symmetry, on the same structure.", "Further starts, or a larger cell, might reach a lower state.", "The structure wasn't relaxed in HSE06's state, and any distortion would change the gap.", "If that state has less symmetry than the structure, an edge may lie at only some of the k-points that the structure makes equivalent.", "By its k-mesh, a band edge or the least direct gap may lie up to 0.1 eV beyond the one that was found, between the k-points that were calculated.", "HSE06 can hold up moments and open a false gap in a compound of a 4d or 5d metal that is really a metal, as many ruthenates and molybdates are.", "The remaining notes are on the crystal's structure and ground state.", "The ground state leaves out spin–orbit coupling, which is strong on Rh, and can change or remove the moments, and with them the order and any gap."]}, "run_times": {"this_property": ["HSE06 single point with band energies, 4 runs (18 atoms, 48 k-points, spin-polarised): from 77 s to 91 s (both of those: bands at 7 k-points) on 16 vCPUs (AMD EPYC), summing to 5.5 min.", "PBEsol+U single point, 4 runs (18 atoms, 18 k-points, spin-polarised): 6 to 9 s each on 4 vCPUs (AMD EPYC), summing to 32 s.", "PBEsol+U search for the lowest filling of the orbitals (18 atoms, 18 k-points, spin-polarised, light settings): 13 s on 4 vCPUs (AMD EPYC).", "HSE06 single point with band energies (18 atoms, 48 k-points, spin-polarised, from the usual start, bands at 18 k-points): 5.0 min on 16 vCPUs (Intel Xeon).", "HSE06 search for a lower state (18 atoms, 48 k-points, spin-polarised, without symmetry, with all 5 starts and their SCFs on moved atoms, bands at 50 k-points): 11 min on 16 vCPUs (Intel Xeon).", "Together these used 5.8 vCPU-hours."]}}